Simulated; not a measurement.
{"formula": "CuNb2O6", "space_group": "Pbcn", "property": "effective masses", "method": {"name": "r²SCAN without spin–orbit coupling or phonons, as the bare bands' conductivity masses, averaged over each edge's carriers at 300 K", "program": "The DFT code and BoltzTraP2 26.3.1"}, "notes": ["A carrier's mass is the harmonic mean over directions.", "The distance to the next band is the least at one k-point, among the states within 0.1 eV of the edge.", "The moments are held in their order, which a real crystal may have lost at 300 K. Another order, even of nearly the same energy, can halve or double a heavy mass.", "Coordinates of k are in the reciprocal axes of the conventional cell.", "The remaining notes are on the crystal's structure and ground state.", "r²SCAN can choose the wrong magnetic order, or give one to a crystal that really has none."], "caution": "Some of these results are doubtful; see the notes after them.", "values": {"electron_mass_mₑ": 6.3, "electron_masses_by_direction_mₑ": {"along b": 4.5, "along c": 4.7, "along a": 24}, "electron_density_of_states_mass_mₑ": 4.7, "effective_density_of_conduction_states_at_300_K_per_cm3": 2.6e+20, "conduction_bottom_at": "zone-boundary point k = (0, 0, 0.5)", "distance_to_the_next_conduction_band_of_its_spin_eV": 0.0, "hole_mass_mₑ": 11, "hole_masses_by_direction_mₑ": {"along c": 7.1, "along a": 10, "along b": 32}, "hole_density_of_states_mass_mₑ": 11, "effective_density_of_valence_states_at_300_K_per_cm3": 8.9e+20, "valence_top_at": "near k = (0, 0.18, 0.5)", "distance_to_the_next_valence_band_of_its_spin_eV": 0.0}, "structure": {"cell": {"a": 14.133, "b": 5.605, "c": 5.138}, "sites": [["Cu", "4c", 0, 0.1694, 0.25], ["Nb", "8d", 0.1594, 0.3151, 0.7106], ["O", "8d", 0.0843, 0.09, 0.8449], ["O", "8d", 0.0919, 0.399, 0.3918], ["O", "8d", 0.2408, 0.3687, 0.0366]], "relaxed_in": "r²SCAN", "starting_structure": "a measured one from the Crystallography Open Database"}, "ground_state": {"method": "r²SCAN", "program": "dft", "energy_above_hull_meV_per_atom": 6, "magnetic_order": "antiferromagnetic"}, "notes_on_the_results": {"notes": ["The valence band comes within 0.02 eV of its top at the zone-boundary point k = (0, 0, 0.5) too.", "HSE06 puts the valence top near k = (0.5, 0.5, 0.17), so the holes' masses may differ from these.", "The gap of these bands, 1.41 eV, is well under HSE06's, 3.79, but HSE06 can overstate the gaps of such compounds, so either may be the nearer.", "The remaining notes are on the crystal's structure and ground state.", "Without a U, the gap in r²SCAN of a compound with moments on an open d shell can be several times too narrow."], "on_the_method": {"known_error": "We have no test on magnets or on bands as narrow as its electrons' and holes', whose masses depend strongly on the functional, and whose real carriers often hop as small polarons."}}, "run_times": {"this_property": ["r²SCAN single point with band energies, 6 runs (36 atoms, 100 k-points, spin-polarised): from 2.6 min (bands at 38 k-points) to 7.5 min (bands at 160 k-points) on 16 vCPUs, summing to 35 min.", "BoltzTraP2, band interpolation and Boltzmann transport (36 atoms, 14 bands, 141 irreducible k-points): 4 s on 4 vCPUs (AMD EPYC).", "Together these used 9.3 vCPU-hours."]}}